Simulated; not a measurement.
{"formula": "NbMn2Al5", "space_group": "I4/mmm", "property": "magnetocrystalline anisotropy and orbital moments", "method": {"name": "r²SCAN with spin–orbit coupling, in the projected form, by second variation, summed by tetrahedra", "program": "dft", "known_error": "On 20 ferromagnetic metals in our tests, given their measured structures and orders, it had the measured easy direction for 16 and the anisotropy constant within a factor of two for 10, but another order can reverse its sign. r²SCAN has no unique form for spins that can tilt. On 60 random magnets with small cells, in the DFT code but with smearing, older PAW data and coarser k-meshes, the spin–orbit part in its multicollinear form, which we trust less, differed from the projected form's by a median of 21%, and had the other sign for 6. In the projected form, second variation came within 10% of self-consistent runs for 56 of the 58 of those that had both."}, "notes": ["The anisotropy field is 2K/M, the magnetic hardness is √(K/μ₀M²), and the bound on the energy product is for a coercivity as large as that field.", "The anisotropy is for 0 K, and includes the dipolar energy. We haven't tested the orbital moments against measurements.", "An element's sites are numbered as they come in the structure.", "The remaining notes are on the crystal's structure and ground state.", "r²SCAN can give a metal moments that are too large, or that the real one lacks, and can choose the wrong order."], "structure": {"cell": {"a": 3.888, "c": 15.349}, "sites": [["Nb", "2a", 0, 0, 0], ["Mn", "4e", 0, 0, 0.2454], ["Al", "2b", 0, 0, 0.5], ["Al", "8g", 0, 0.5, 0.1369]], "relaxed_in": "r²SCAN", "starting_structure": "a calculated one from the Alexandria database"}, "values": {"anisotropy_constant_MJ_per_m3": 0.41, "anisotropy_energy_meV_per_magnetic_atom": 0.15, "easy_axis": "c", "direction_is_clear_of_the_k_point_error": true, "anisotropy_field_T": 2.2, "magnetic_hardness_parameter": 1.49, "bound_on_the_energy_product_kJ_per_m3": 46, "spin_magnetisation_T": 0.48, "orbital_moments_μB": {"spins along c": {"Nb": -0.008, "Mn": 0.022}, "spins along a": {"Nb": -0.008, "Mn": 0.021}}}, "ground_state": {"method": "r²SCAN", "program": "dft", "energy_above_hull_meV_per_atom": 35, "magnetic_order": "ferromagnetic"}, "notes_on_the_results": {"notes": ["Spin–orbit coupling is added to the collinear state by second variation. In r²SCAN the spin moments within atomic spheres are Nb −0.16, Mn 2.67, Al2 −0.07 μB.", "The easy axis is c. Spins at right angles to it, along a, cost 0.150 meV per magnetic atom more, so K = 0.41 MJ/m³, to within about 0.01 from the k-points and how they are summed.", "In meV per magnetic atom, the energy along a less that along c is made of +0.230 from spin–orbit coupling in second variation with smearing, +0.005 from removing the smearing and −0.086 from the dipolar fields between the atoms (without a sample's shape). Half the change in each element's spin–orbit energy is Nb +0.004, Mn +0.223, Al +0.000. That splits what two elements cause together equally between them, and would add up to the first part if second order were exact.", "Orbital moments are means over a site's atoms, projected on orthogonalised (Löwdin) atomic orbitals, in second variation, and positive where parallel to the atom's spin.", "The dipolar part is summed over the spin density of the run without spin–orbit coupling. It leaves out each atom's field on itself, taking an atom to be all the points that lie nearest to it. With touching spheres as the atoms, it would be −0.085 meV per magnetic atom, in place of −0.086.", "In its projected form, r²SCAN sees the spin density only along the direction that is being tested, so a tilt of the spins away from that direction has no exchange field.", "The finest k-mesh has 4,096 points. The directions' energies are summed on it by tetrahedra, which have no smearing but converge more slowly with the k-mesh. The density, the spin and orbital moments and the elements' shares have a Gaussian smearing of 0.1 eV. The PAW data and the cutoff, of 528 eV, are the defaults of the DFT code."]}, "run_times": {"this_property": ["r²SCAN single point (8 atoms, 512 k-points, spin-polarised): 17 s on 4 vCPUs (Intel Xeon).", "NumPy and SciPy, dipolar sum over the spin density: 5 s on 4 vCPUs (Intel Xeon).", "r²SCAN single point with force-theorem magnetic anisotropy, continued from the converged state, 2 runs (8 atoms, 512 k-points, spin-polarised): 34 s and 1.7 min (4,096-point k-mesh for the non-self-consistent bands) on 4 vCPUs (Intel Xeon).", "Together these used 10 vCPU-minutes."]}}